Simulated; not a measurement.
{"formula": "Rb3Li2ZnF9", "space_group": "P-3m1", "property": "Bader charges", "method": {"name": "r²SCAN, with Bader's analysis of the density", "program": "our DFT code", "known_error": "In our tests on over 100 crystals, our DFT code's and VASP's mean charges of an element differed by 0.01 e in the median, and by about 0.3 e at most, in perchlorates, where our DFT code's match a calculation with all the electrons."}, "notes": ["Sites are numbered by element in the order of the structure's list, and are given only where an element's atoms differ by 0.05 e or more.", "A Bader charge is not an oxidation state: in a salt it's usually smaller, and in an alloy it also counts how the atoms share the space.", "Our own script averages the atoms' charges, and gives any maximum of the density on a bond between two like atoms of a non-metal or metalloid to those atoms.", "Electrons between the atoms, as in an electride, count as an atom's unless the density has a maximum there.", "The remaining notes are on the crystal's structure and ground state.", "Without a U, r²SCAN can turn an insulating oxide or halide with moments into a metal.", "r²SCAN can give a metal moments that are too large, or that the real one lacks, and can choose the wrong order."], "caution": "The crystal's structure or ground state is in some doubt; see the notes after the results.", "structure": {"cell": {"a": 5.844, "c": 7.181}, "sites": [["Rb", "1a", 0, 0, 0], ["Rb", "2d", "1/3", "2/3", 0.327], ["Li", "2d", "1/3", "2/3", 0.8854], ["Zn", "1b", 0, 0, 0.5], ["F", "3e", 0.5, 0, 0], ["F", "6i", 0.1539, 0.8461, 0.6529]], "relaxed_in": "r²SCAN", "starting_structure": "a calculated one from the Alexandria database"}, "values": {"mean_charges_e": {"Rb": 0.91, "Li": 0.92, "Zn": 1.76, "F": -0.7}, "charges_of_unlike_sites_e": {"F1": -0.78, "F2": -0.66}, "mean_basin_volumes_Å3": {"Rb": 22.3, "Li": 3.3, "Zn": 6.9, "F": 14.6}}, "ground_state": {"method": "r²SCAN", "program": "our DFT code", "energy_above_hull_meV_per_atom": 36, "magnetic_order": "ferromagnetic"}, "notes_on_the_results": {"notes": ["The remaining notes are on the crystal's structure and ground state.", "The Zn ions lie on a symmetry axis and, by a rough count from the net moment, may have their d level partly filled. Uniform strains that split it led to no clearly lower state, but no run started from a Jahn–Teller distortion that alternates from ion to ion. So r²SCAN could have missed a gap that needs such a distortion, or an order of the orbitals or charges.", "The ground state's Fermi level lies about 0.3 eV below a gap of about 7.4 eV, with 2 holes between them for every 15 atoms."]}, "run_times": {"this_property": ["Our DFT code, r²SCAN single point with Bader charges (15 atoms, 576 k-points, spin-polarised): 32 s on 16 vCPUs (Intel Xeon)."]}}